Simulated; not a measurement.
{"formula": "HfTiN", "space_group": "C2/m", "property": "optical response and colour of a metal", "method": {"name": "r²SCAN", "program": "dft", "known_error": "In our tests on 21 metals, its reflectance near 633 nm missed the measured one by 4 percentage points in the median, but by 19 to 28 in copper, TiN and AuAl₂, and in an earlier test by 38 in VN."}, "notes": ["The spectrum is that of independent particles, without local fields or spin–orbit coupling. The free electrons' damping isn't calculated, but taken as 0.1 eV. The transitions between bands are smeared by 0.1 eV, and their lifetimes, which would smooth peaks and dips, are left out.", "A reflectance is a flat surface's at normal incidence, and the colour is that of its mirror reflection in daylight. They and ε are means over polarisations. The film is free-standing and has that mean ε, and the sunlight is AM1.5G. The sphere is far smaller than the wavelength, and a value for a range is a mean over photon energy.", "The lowest plasmon is taken as the first energy at which ε₁ rises through zero with an ε₂ under 2, or under 5 if that zero is sharp. The strongest peak of energy loss can lie far higher. Over 8 eV ε₁ often grazes zero, so the plasmon can be many eV wide, and another zero could have counted. Its energy hasn't been tested against measurement."], "structure": {"cell": {"a": 11.218, "b": 3.121, "c": 5.368, "beta": 116.99}, "sites": [["Hf", "4i", 0.1196, 0, 0.2989], ["Ti", "4i", 0.3637, 0, 0.1931], ["N", "4i", 0.2489, 0, 0.7574]], "relaxed_in": "r²SCAN", "starting_structure": "a calculated one from the Alexandria database"}, "values": {"unscreened_plasma_energy_of_free_electrons_eV": 3.31, "least_unscreened_plasma_energy_over_polarisations_eV": 2.56, "polarisation_of_plasmon_and_onset": "in the direction in which the crystal conducts best", "lowest_plasmon_eV": 15.61, "interband_onset_eV": null, "reflectance_percent": {"450 nm": 42, "550 nm": 44, "633 nm": 47, "650 nm": 47}, "permittivity_at_633_nm": {"ε1": 2.6, "ε2": 15}, "interband_ε2": {"0.5 eV": 41, "0.75 eV": 26, "1 eV": 23, "1.25 eV": 21, "1.5 eV": 17, "2 eV": 15, "3 eV": 11, "5 eV": 9.1}, "colour_CIELAB": {"L*": 73, "a*": 0, "b*": 2, "C*": 2}, "sunlight_absorbed_by_an_opaque_piece_percent": 50, "daylight_through_a_10_nm_film_percent": 31, "width_of_hyperbolic_range_eV": 0.0, "absorption_of_a_small_sphere_in_water_um2_per_um3": {"400 to 700 nm": 16, "700 to 1350 nm": 6.5}, "mean_interband_ε2_from_800_to_2500_nm": 24}, "ground_state": {"method": "r²SCAN", "program": "dft", "energy_above_hull_meV_per_atom": 36, "magnetic_order": "none"}, "notes_on_the_results": {"notes": ["The free electrons' plasma energy is 3.31 eV (3.7 along b, 3.6 perpendicular to the bc plane and 2.6 along c). The plasmon is given for light polarised in the direction in which the crystal conducts best. That polarisation's ε₁ first rises through zero at 0.91 eV, but with an ε₂ of 18 that is too damped to count as a plasmon. The lowest zero that is sharp, or has little loss, is the plasmon at 15.61 eV.", "For light polarised in the direction in which the crystal conducts best, the ε₂ of the transitions between bands is already over 1 at 0.3 eV, the lowest energy that is looked at, so no onset is given. A clear window, in which it stays under 1 just above the plasmon, is looked for only where the plasmon lies under 5 eV.", "At 633 nm, depending on the polarisation, the reflectance runs from 42 to 49%, a contrast of 6 points by the unrounded values.", "The absorption of a small sphere of it in water has no strong, clear peak between 0.5 and 5 eV, but rises to 49 μm² per μm³ by 5 eV. The sphere's plasmon needs ε₁ near −3.5 and a small ε₂.", "From 5.36 eV to 6.68 eV, ε₁ is negative for one polarisation and positive for another, and that is the widest of several such stretches. But to count as hyperbolic it has to be larger in size than ε₂ in both, and no such range is 0.05 eV wide. Within that stretch it comes nearest at 6.32 eV, where ε is −1.6 + 6.9i nearly perpendicular to the ab plane and 1.3 + 7.3i at 4° from a.", "The remaining notes are on the crystal's structure and ground state.", "Another structure of this formula, one from OQMD in space group Cmmm, lies 17 meV per atom below the crystal."]}, "run_times": {"this_property": ["r²SCAN single point with independent-particle optics (6 atoms, 768 k-points, 47 empty bands): 89 min on 4 vCPUs (AMD EPYC)."]}}